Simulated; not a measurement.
{"formula": "NaCu2PSe4", "space_group": "I-42m", "property": "electric field gradients and quadrupole couplings", "method": {"name": "r²SCAN", "program": "dft", "known_error": "In our tests on 74 crystals, 83 quadrupole couplings of various elements lay typically 10% from the measured ones, and within 25% four times in five, though small ones can be far off."}, "notes": ["The gradients are for atoms at rest. Vzz is the tensor's principal value of largest size. A coupling is the size of eQVzz/h, for the isotope's tabulated quadrupole moment Q (Stone, IAEA, INDC(NDS)-0833, 2021).", "The remaining notes are on the crystal's structure and ground state.", "r²SCAN puts Cu's and Ag's filled d levels too high, so such a compound's gap is typically 0.6 to 1.1 eV too narrow, and can close."], "structure": {"cell": {"a": 6.101, "c": 9.612}, "sites": [["Na", "2a", 0, 0, 0], ["Cu", "4d", 0, 0.5, 0.25], ["P", "2b", 0, 0, 0.5], ["Se", "8i", 0.2097, 0.2097, 0.3623]], "relaxed_in": "r²SCAN", "starting_structure": "a calculated one from the Alexandria database"}, "values": {"sites": {"Na": {"Vzz_1e21_V_per_m2": 1.09, "asymmetry": 0.0, "isotope": "23Na", "quadrupole_coupling_size_MHz": 2.75, "highest_NQR_line_MHz": 1.37}, "Cu": {"Vzz_1e21_V_per_m2": 1.15, "asymmetry": 0.0, "Vzz_axis": "along c", "isotope": "63Cu", "quadrupole_coupling_size_MHz": 6.12, "highest_NQR_line_MHz": 3.06}, "P": {"Vzz_1e21_V_per_m2": 0.58, "asymmetry": 0.0}, "Se": {"Vzz_1e21_V_per_m2": 44.7, "asymmetry": 0.44}}}, "ground_state": {"method": "r²SCAN", "program": "dft", "energy_above_hull_meV_per_atom": 27, "magnetic_order": "none"}, "notes_on_the_results": {"notes": ["By Löwdin's projections, Cu's d orbitals hold 9.82 electrons, and dxy + dx²−y² − (dxz + dyz)/2 − dz² is −0.05, with z along the axis of Vzz. These counts move charge from anions to cations, so they compare only between sites with like neighbours, and to about 0.03 electron. A positive imbalance makes Vzz more positive, but uneven p orbitals, which aren't counted, often outweigh it."]}, "run_times": {"this_property": ["r²SCAN single point with electric field gradients (8 atoms, 200 k-points): 23 s on 4 vCPUs (Intel Xeon).", "r²SCAN single point (8 atoms, 200 k-points): 22 s on 4 vCPUs (Intel Xeon).", "Together these used 3.0 vCPU-minutes."]}}